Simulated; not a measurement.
{"formula": "Gd5V2O12", "space_group": "C2", "property": "dielectric response", "method": {"name": "r²SCAN+U (U = 1 eV on V) finite displacements for the vibrations and the Born charges, by forces and Berry phases, and HSE06 perturbation theory for the electronic permittivity, at 0 K, in its magnetic order", "program": "dft", "known_error": "In our tests of this method on magnetic insulators in which HSE06 gave a value, most of them with a U, the electronic permittivity was typically 5% from the measured one (12 crystals, whose mean errors reached 10%), and the static one typically 7% (15, many measured at room temperature, whose mean errors reached 21%)."}, "notes": ["Perturbation theory here doesn't take r²SCAN with spin, so the electronic permittivity is HSE06's, on the same structure.", "The indices and the reflectance, at normal incidence, hold well below the gap and above the vibrations, and the polarisability is by Clausius and Mossotti's relation. A single permittivity is a mean over directions, and the single index and the reflectance follow from the mean electronic permittivity. The principal indices are listed lowest first, and the birefringence is their spread.", "Tensors have x along a and y in the plane of a and b, and a Born tensor is that of the atom at its site's listed position, with a row for each direction of the field. An element's sites are numbered in the structure's order.", "The listed frequencies are harmonic, at Γ and transverse, with each degenerate set given once. Stability away from Γ wasn't calculated.", "The static permittivity is for a cell that keeps its shape, so it leaves out any part from a piezoelectric strain.", "The remaining notes are on the crystal's structure and ground state.", "In our tests on oxides, the gap in r²SCAN with a U missed measured ones by 0.5 eV on average, and was about as often too wide as too narrow.", "r²SCAN+U can choose the wrong magnetic order, or give one to a crystal that really has none."], "caution": "Some of these results are doubtful; see the notes after them.", "structure": {"cell": {"a": 12.257, "b": 5.861, "c": 7.372, "beta": 107.47}, "sites": [["Gd", "2a", 0, 0, 0], ["Gd", "4c", 0.1906, 0.5014, 0.3321], ["Gd", "4c", 0.1925, 0.5026, 0.8575], ["V", "2b", 0, 0.2664, 0.5], ["V", "2b", 0, 0.793, 0.5], ["O", "4c", 0.0003, 0.5059, 0.3245], ["O", "4c", 0.0011, 0.9885, 0.6803], ["O", "4c", 0.1535, 0.251, 0.0773], ["O", "4c", 0.1544, 0.7509, 0.078], ["O", "4c", 0.1563, 0.7408, 0.577], ["O", "4c", 0.1563, 0.2549, 0.5768]], "relaxed_in": "r²SCAN+U (U = 1 eV on V)", "starting_structure": "a guess, made by putting other elements into another crystal's structure, and relaxing or resizing it with learned potentials"}, "values": {"static_permittivity": 18.4, "electronic_permittivity": 4.35, "ionic_permittivity": 14.0, "refractive_index": 2.09, "principal_refractive_indices": [1.986, 2.112, 2.153], "birefringence": 0.167, "reflectance_below_the_gap": 0.124, "electronic_polarisability_Å3_per_formula_unit": 31.8, "static_permittivity_tensor": [[19.2, 0, 0.6], [0, 18.6, 0], [0.6, 0, 17.3]], "electronic_permittivity_tensor": [[4.57, 0, 0.2], [0, 4.46, 0], [0.2, 0, 4.01]], "born_charges_e": [{"site": "Gd1", "mean": 4.45, "tensor": [[4.96, 0, 0.15], [0, 3.79, 0], [0.16, 0, 4.6]]}, {"site": "Gd2", "mean": 4.1, "tensor": [[4.77, -0.06, -0.54], [0.14, 3.8, 0.18], [-0.24, -0.01, 3.74]]}, {"site": "Gd3", "mean": 3.75, "tensor": [[3.35, -0.02, 0.65], [0.06, 3.76, -0.1], [0.24, -0.03, 4.14]]}, {"site": "V1", "mean": 4.28, "tensor": [[5.7, 0, 1.02], [0, 4.78, 0], [1.14, 0, 2.37]]}, {"site": "V2", "mean": 5.45, "tensor": [[5.9, 0, 0.53], [0, 6.23, 0], [0.62, 0, 4.21]]}, {"site": "O1", "mean": -2.39, "tensor": [[-2.47, -0.03, -0.05], [-0.1, -2.78, 0.24], [-0.11, 0.04, -1.93]]}, {"site": "O2", "mean": -2.21, "tensor": [[-1.15, 0.21, 0.61], [0.08, -2.6, -0.31], [0.59, -0.73, -2.89]]}, {"site": "O3", "mean": -2.63, "tensor": [[-2.53, -0.13, -0.15], [-0.31, -2.88, -0.19], [0.01, -0.09, -2.48]]}, {"site": "O4", "mean": -2.58, "tensor": [[-2.5, 0.14, -0.12], [0.19, -2.76, 0.08], [0.02, 0.09, -2.49]]}, {"site": "O5", "mean": -2.54, "tensor": [[-3.82, 0.01, -0.62], [0.25, -1.95, 0.08], [-0.72, -0.01, -1.86]]}, {"site": "O6", "mean": -2.58, "tensor": [[-3.91, 0.36, -0.63], [0.14, -1.99, 0.09], [-0.75, 0.11, -1.82]]}], "infrared_active_frequencies_cm-1": [74, 104, 107, 110, 110, 121, 133, 138, 143, 150, 156, 166, 186, 190, 198, 218, 235, 236, 282, 288, 291, 301, 311, 317, 320, 320, 323, 336, 342, 343, 356, 359, 365, 382, 384, 399, 406, 408, 423, 444, 448, 480, 482, 500, 507, 543, 543, 562, 577, 613, 616, 702, 712, 756], "permittivity_that_each_adds": [0.97, 0.2, 0.01, 0.02, 0.15, 0.02, 0.0, 0.19, 0.03, 0.0, 0.28, 0.08, 0.08, 0.0, 1.76, 1.36, 0.01, 0.02, 3.0, 0.03, 0.08, 0.72, 0.99, 0.06, 0.65, 0.17, 0.28, 0.55, 0.12, 0.04, 0.02, 0.01, 0.01, 0.2, 0.01, 0.02, 0.0, 0.83, 0.0, 0.06, 0.0, 0.15, 0.03, 0.04, 0.07, 0.01, 0.11, 0.0, 0.3, 0.06, 0.02, 0.19, 0.0, 0.02], "other_optical_frequencies_cm-1": [], "highest_polar_longitudinal_frequency_cm-1": 775}, "ground_state": {"method": "r²SCAN+U", "program": "dft", "energy_above_hull_meV_per_atom": 8, "magnetic_order": "ferrimagnetic", "kind_of_order_is_decided_in_this_method": false}, "notes_on_the_results": {"notes": ["Of the 14.0 that the ions add to the mean permittivity, 3.00 comes from the vibration at 282 cm⁻¹ (kinetic energy 70% O and 26% V), 1.76 from that at 198 cm⁻¹ (53% O, 36% Gd and 11% V) and 1.36 from that at 218 cm⁻¹ (46% Gd, 29% O and 26% V). The lowest vibration that adds 0.1 or more is at 74 cm⁻¹ (63% Gd and 27% V), and adds 0.97. The polar vibrations' mean frequency, weighted by what each adds and taken over inverse squares, is 188 cm⁻¹.", "The lowest optical vibration's kinetic energy is 63% Gd and 27% V, and the highest one's 92% O.", "Where the gap without exact exchange is narrow or closed, as it is here, HSE06's electronic permittivity can be far off.", "For comparison, the crystal was relaxed again and calculated wholly in PBEsol, with a U of 2.4 eV on V. Its volume there is 2.1% smaller. Its gap on the k-mesh is then 1.27 eV. That gives a mean electronic permittivity of 5.46 and a static one of 20.6, with the lowest vibration at 78 cm⁻¹. That relaxation, and any run in PBEsol with phonons or Berry phases, count in this record's times, but not in its values.", "The remaining notes are on the crystal's structure and ground state.", "The magnetic order is undecided, since the lowest states are too close to rank with confidence."]}, "run_times": {"this_property": ["r²SCAN+U finite-difference Γ-point phonons with their ground state (19 atoms, 72 k-points, spin-polarised): 21 min on 16 vCPUs (Intel Xeon).", "r²SCAN+U single point with Berry-phase polarisation, 58 runs (19 atoms, 100 k-points, spin-polarised): 25 s to 2.1 min each on 16 vCPUs, summing to 48 min.", "HSE06 single point (19 atoms, 3×3×3 k-mesh, spin-polarised): 6.7 min on 16 vCPUs (Intel Xeon).", "HSE06 DFPT permittivity and Born charges with their ground state (19 atoms, 3×3×3 k-mesh, further k-points of its own for the field's response, spin-polarised): 9.1 min on 32 vCPUs (Intel Xeon).", "PBEsol+U single point, 4 runs (19 atoms, spin-polarised): from 21 s (30 k-points, light settings) to 29 s (36 k-points) on 4 vCPUs (AMD EPYC), summing to 96 s.", "PBEsol+U single point (19 atoms, 180 k-points, spin-polarised): 30 s on 16 vCPUs (AMD EPYC).", "PBEsol+U search for the lowest filling of the orbitals, 2 runs (19 atoms, 15 k-points, spin-polarised, light settings): 24 to 84 s each on 4 vCPUs (AMD EPYC).", "PBEsol+U relaxation (19 atoms, 36 k-points, spin-polarised, 8 steps): 23 s on 16 vCPUs (AMD EPYC).", "PBEsol+U single point with band energies, 3 runs (19 atoms, 180 k-points, spin-polarised): from 30 s (bands at 15 k-points) to 53 s (bands at 107 k-points) on 16 vCPUs (AMD EPYC), summing to 2.1 min.", "PBEsol+U DFPT Γ-point phonons, permittivity and Born charges with their ground state (19 atoms, 120 k-points, further k-points of its own for the field's response, spin-polarised): 5.3 min on 16 vCPUs (Intel Xeon).", "Together these used 27 vCPU-hours."]}}